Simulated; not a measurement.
{"formula": "Ge(PO4)(OH)", "space_group": "P2_1/c", "property": "electric field gradients and quadrupole couplings", "method": {"name": "r²SCAN", "program": "dft", "known_error": "In our tests on 74 crystals, 83 quadrupole couplings of various elements lay typically 10% from the measured ones, and within 25% four times in five, though small ones can be far off."}, "notes": ["The gradients are for atoms at rest. Vzz is the tensor's principal value of largest size. A coupling is the size of eQVzz/h, for the isotope's tabulated quadrupole moment Q (Stone, IAEA, INDC(NDS)-0833, 2021). A site's number counts its element's sites in the structure's order.", "Our tests had no ²H. Where water or a CH₃, NH₃ or NH₄ group turns, a measured coupling is an average, and can be far smaller.", "The remaining notes are on the crystal's structure and ground state.", "The gap in r²SCAN is typically 20 to 30% too narrow, by our tests."], "structure": {"cell": {"a": 7.079, "b": 6.987, "c": 7.172, "beta": 120.24}, "sites": [["Ge", "4e", 0.2468, 0.2481, 0.2474], ["H", "4e", 0.2052, 0.0203, 0.9747], ["P", "4e", 0.2519, 0.6268, 0.0025], ["O", "4e", 0.0602, 0.731, 0.403], ["O", "4e", 0.2368, 0.5009, 0.1693], ["O", "4e", 0.2429, 0.1563, 0.9948], ["O", "4e", 0.2535, 0.5041, 0.8262], ["O", "4e", 0.4507, 0.7413, 0.6071]], "relaxed_in": "r²SCAN", "starting_structure": "a guess, made by putting other elements into another crystal's structure, and relaxing or resizing it with learned potentials"}, "values": {"sites": {"Ge": {"Vzz_1e21_V_per_m2": 2.28, "asymmetry": 0.63, "isotope": "73Ge", "quadrupole_coupling_size_MHz": 10.8, "highest_NQR_line_MHz": 1.74}, "H": {"Vzz_1e21_V_per_m2": 3.6, "asymmetry": 0.16, "isotope": "2H", "quadrupole_coupling_size_MHz": 0.249, "highest_NQR_line_MHz": 0.196}, "P": {"Vzz_1e21_V_per_m2": 1.01, "asymmetry": 0.55}, "O1": {"Vzz_1e21_V_per_m2": 11.9, "asymmetry": 0.49, "Vzz_axis": "at 16° to its shortest bond (to P)", "isotope": "17O", "quadrupole_coupling_size_MHz": 7.34, "highest_NQR_line_MHz": 2.11}, "O2": {"Vzz_1e21_V_per_m2": 12.7, "asymmetry": 0.29, "Vzz_axis": "at 17° to its shortest bond (to P)", "isotope": "17O", "quadrupole_coupling_size_MHz": 7.89, "highest_NQR_line_MHz": 2.33}, "O3": {"Vzz_1e21_V_per_m2": -15.9, "asymmetry": 0.22, "Vzz_axis": "at 88° to the line to its nearest atom, an H", "isotope": "17O", "quadrupole_coupling_size_MHz": 9.84, "highest_NQR_line_MHz": 2.92}, "O4": {"Vzz_1e21_V_per_m2": 12.6, "asymmetry": 0.28, "Vzz_axis": "at 17° to its shortest bond (to P)", "isotope": "17O", "quadrupole_coupling_size_MHz": 7.82, "highest_NQR_line_MHz": 2.31}, "O5": {"Vzz_1e21_V_per_m2": 12.7, "asymmetry": 0.28, "Vzz_axis": "at 15° to its shortest bond (to P)", "isotope": "17O", "quadrupole_coupling_size_MHz": 7.84, "highest_NQR_line_MHz": 2.32}}}, "ground_state": {"method": "r²SCAN", "program": "dft", "energy_above_hull_meV_per_atom": 0, "magnetic_order": "none"}, "notes_on_the_results": {"notes": ["By Löwdin's projections, O2's p orbital along the axis of Vzz holds 1.50 electrons, and the two across it 1.81 each on average; O3's p orbital along the axis of Vzz holds 1.93 electrons, and the two across it 1.56 each on average; O5's p orbital along the axis of Vzz holds 1.49 electrons, and the two across it 1.81 each on average. These counts move charge from anions to cations, so they compare only between sites with like neighbours, and to about 0.03 electron. In our tests such counts followed large changes of a gradient, but not always those of about 10%."]}, "run_times": {"this_property": ["r²SCAN single point with electric field gradients (32 atoms, 126 k-points): 5 s on 16 vCPUs (AMD EPYC).", "r²SCAN single point (32 atoms, 126 k-points): 18 s on 16 vCPUs (Intel Xeon).", "Together these used 6.1 vCPU-minutes."]}}